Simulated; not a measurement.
{"formula": "V2Co2Au", "space_group": "P4/mbm", "property": "altermagnetism and spin splitting", "method": {"name": "r²SCAN", "program": "The DFT code and BoltzTraP2 26.3.1", "known_error": "Its classing of a given order agreed with a second analysis for all 137 antiferromagnets in our tests, and r²SCAN overstated the largest splitting by 40% in the one metal that we set against photoemission (Yang et al., arXiv:2405.12575)."}, "notes": ["The remaining notes are on the crystal's structure and ground state.", "r²SCAN puts the magnetic metals Cr, Fe and Co too low in energy beside many of their compounds, so one that has been made can seem unstable, most of all where that element is among its competing phases.", "r²SCAN can give a metal moments that are too large, or that the real one lacks, and can choose the wrong order."], "structure": {"cell": {"a": 6.809, "c": 2.755}, "sites": [["V", "4g", 0.1635, 0.6635, 0], ["Co", "4h", 0.3697, 0.8697, 0.5], ["Au", "2b", 0, 0, 0.5]], "relaxed_in": "r²SCAN", "starting_structure": "a calculated one from the Alexandria database"}, "values": {"is_altermagnet": true, "largest_spin_moment_within_a_sphere_μB": 0.93, "wave_type": "d", "mean_splitting_in_the_top_1_eV_of_filled_states_eV": 0.05, "mean_splitting_in_the_bottom_1_eV_of_empty_states_eV": 0.051, "largest_splitting_in_those_filled_states_eV": 0.42, "largest_spin_polarisation_of_a_current_percent": null, "is_clearly_below_other_sorts_of_order": null, "best_other_order_less_best_altermagnet_meV_per_magnetic_atom": 5.2}, "ground_state": {"method": "r²SCAN", "program": "dft", "energy_above_hull_meV_per_atom": 119, "magnetic_order": "antiferromagnetic"}, "notes_on_the_results": {"notes": ["In the calculated order, spins are parallel out to 3.73 Å, and opposed in all of the Co–Co pairs at 3.77 Å and in all at 4.67 Å. The real crystal's pattern can be another.", "It is an altermagnet, of d-wave type. No translation or inversion takes one spin's atoms to the other's, but a fourfold rotation does. So the two spins' bands are split, with a sign that changes across two surfaces through Γ. Of the orders that were searched, the best that isn't an altermagnet lies 5.2 meV per Co higher. That compares the best order of each sort on the structure and k-points of the search's rougher runs, and so leaves out what each gains by relaxing. An order that alternates from cell to cell is no altermagnet. For each of the 5 distinct ways to double the cell, the one that is most like this order was also run, with no atom moved from this order's own relaxed structure. The lowest of those, which alternates across the (100) planes, lies 5.9 meV per Co higher. The energy that is given for the best other order counts the lowest of the doubled cells too.", "The splittings leave out spin–orbit coupling, and are between each band and the same band of the other spin at its k-point. A mean splitting is over a mesh of 1,009 k-points that is skewed to keep off the planes where symmetry allows no splitting. The largest splitting found in the top 1 eV of the filled states is 0.42 eV, between −0.41 and +0.01 eV from the Fermi level, at a point near k = (0.21, 0.21, 0.34). Bands are paired in order of energy, which understates a splitting where they cross. By BoltzTraP2, at 300 K and with one relaxation time for both spins, a current is polarised by 1% at most, which is less than the k-mesh resolves. Here k is in the reciprocal axes of the conventional cell."]}, "run_times": {"this_property": ["r²SCAN single point with band energies (10 atoms, 650 k-points, bands at 504 k-points, spin-polarised): 38 s on 16 vCPUs (AMD EPYC).", "BoltzTraP2, band interpolation and Boltzmann transport for one spin (10 atoms, 9 bands, 272 irreducible k-points): 3 s on 16 vCPUs (Intel Xeon).", "r²SCAN single point (10 atoms, 320 k-points, spin-polarised): 48 s on 4 vCPUs (AMD EPYC).", "r²SCAN single point, 5 runs (20 atoms, 160 k-points, spin-polarised): 35 to 46 s each on 16 vCPUs (AMD EPYC), summing to 3.3 min.", "Together these used 67 vCPU-minutes."]}}